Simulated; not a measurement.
{"formula": "KHF2", "space_group": "I4/mcm", "property": "the optical frequencies, with the atoms that move in each", "method": {"name": "lattice dynamics at Γ, starting from the crystal as relaxed in PBEsol", "program": "our DFT code", "run_in": "PBEsol", "as_run": ["Our DFT code calculated the vibrations at Γ by perturbation theory in PBEsol, for the relaxed crystal."], "in_general": "The harmonic frequencies at the zone centre of the primitive cell are calculated in the ground state's own method and magnetic order, for a metal or an insulator. They leave out the longitudinal shift, anharmonicity and the rest of the zone, so they can't show that a crystal is stable. Against 15 or more crystals' measurements, r²SCAN's and HSE06's highest frequency was typically 2 or 3% off, more if soft. Our DFT code gives the force constants, or VASP the forces on displaced atoms, from which our own scripts take them. The scripts impose the crystal's symmetry and the acoustic sum rule, and find the modes."}, "notes": ["Our DFT code calculated the vibrations at Γ by perturbation theory in PBEsol, for the relaxed crystal."], "values": {"lowest_optical_vibration_at_Γ_in_cm⁻¹": 103, "highest_vibration_at_Γ_without_the_longitudinal_shift_in_cm⁻¹": 1572}, "structure": {"cell": {"a": 5.626, "c": 6.761}, "sites": [["K", "4a", 0, 0, 0.25], ["H", "4d", 0, 0.5, 0], ["F", "8h", 0.1439, 0.6439, 0]], "relaxed_in": "PBEsol", "starting_structure": "a measured one from the Crystallography Open Database"}, "notes_on_the_results": {"notes": ["Optical vibrations at Γ in cm⁻¹, each with the element that has the largest share of its kinetic energy: 103 (×2, 59% K), 108 (97% F), 133 (×2, 62% F), 138 (×2, 59% F), 141 (100% F), 146 (50% K), 148 (71% K), 172 (×2, 85% F), 192 (71% F), 625 (100% F), 634 (100% F), 1196 (×2, 97% H), 1203 (98% H), 1253 (97% H), 1572 (×2, 98% H). In a polar crystal these are the transverse frequencies.", "Each element's frequency in cm⁻¹, if one of its atoms moved in every primitive cell, all in step, with the other atoms held, as a root mean square over sites and directions: K 120, H 1327 and F 319. The root mean square of all the frequencies at Γ, with the three acoustic ones as zero, is 704 cm⁻¹."]}, "run_times": {"this_calculation": ["Our DFT code, PBEsol DFPT Γ-point phonons with their ground state (8 atoms, 5×5×5 k-mesh): 19 s on 4 vCPUs (AMD EPYC)."]}}